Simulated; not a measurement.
{"material": "amorphous SiO₂/largely crystalline HfO₂ with an oxide layer of 75% Zr and 25% Ce", "family": "dipole layers between amorphous silica and largely crystalline hafnia", "design": {"dopant": "Ce", "codopant": "Zr", "share": 75}, "added_cations_1e14_per_cm2": {"Ce": 1.81, "Zr": 5.44}, "method": "Learned potentials made this structure. NEP89 quenched the two films, and PET-MAD relaxed them, and then, with every mass set to 25 u, melted the middle of the stack at 5000 K, held it at 3200 K for 4.5 ps, cooled it to 1400 K in 9 ps and then to 100 K, and relaxed it. r²SCAN at 500 eV (PAW, Γ point, dipole correction) then relaxed it for up to 12 steps, towards 0.12 eV/Å. Atoms tagged 0 stayed where the potentials put them, and those tagged 2 moved as one body. The undoped stacks' and crystalline oxides' values were calculated beforehand in the DFT code, with the same PAW files. A threshold shift is the vacuum step of a blank, which is the same stack with a layer of HfO₂, less this stack's.", "check_against_measurements": "This method missed its check: for six elements, differences between mean shifts were 0.32 V off, where 0.25 was allowed and predicting no change gives 0.44. That supports a large change's direction, and not its size. The other quantities are unchecked. No measured shift was compared for Ce. No measured shift was compared for Zr.", "limits": "There is no silicon channel, gate metal or fixed charge, and the layer was put at the interface by hand. The potentials have no explicit long-range electrostatics. PET-MAD's energies favour large dipoles more than r²SCAN's do, so it probably exaggerates differences between layers. The slab's free faces can set its gap. The melt's height is fixed by an assumed volume for each oxide, which the added thickness mostly repeats.", "note": "This is one small glass. Its step scatters from glass to glass by 0.6 to 1.2 V, depending on the layer, so only the mean of many is a prediction. A state's shares are as the DFT code divides it among the atoms, and another division would give other shares.", "zero_of_the_shifts": "The blank only adds HfO₂ to HfO₂, which should shift nothing, yet its vacuum step lies 0.26 ± 0.05 V from that of the stack with no layer, for an unknown cause. So the zero of these shifts is unsure by about that much, and those from the blank were mostly more negative than the measured ones.", "threshold_shift_of_all_cells_V": {"mean": -0.289, "standard_error": 0.06, "cells": 124, "mean_from_the_stack_with_no_layer": -0.02}, "r2SCAN": {"vacuum_step_hafnia_less_silica_eV": -1.385, "slab_gap_eV": 1.597, "highest_filled_state_shares": {"O": 0.94, "Si": 0.0, "Hf": 0.03, "Zr": 0.02, "Ce": 0.02}, "lowest_empty_state_shares": {"O": 0.04, "Si": 0.0, "Hf": 0.0, "Zr": 0.0, "Ce": 0.96}, "threshold_shift_V": 0.095, "largest_force_left_eV_per_angstrom": 0.054, "dopants": {"Ce": {"effective_coordination_number": 5.08, "oxygen_bond_angstrom": 2.246, "share_of_its_oxygens_on_Si": 0.33, "share_of_its_oxygens_on_Hf": 0.78}, "Zr": {"effective_coordination_number": 5.11, "oxygen_bond_angstrom": 2.057, "share_of_its_oxygens_on_Si": 0.22, "share_of_its_oxygens_on_Hf": 0.65}}, "Si_O_Si_bridges": 42, "oxygens_on_one_Si": 12, "O_O_bonds": 0}, "structure_from_the_learned_potentials": {"cell_angstrom": [10.5, 10.5, 30.0], "elements": "O Si O Si O O O Si Si Si Si O O O O O O O Si O O O O O O O O Si Si O O O Si Si Si Si O O O O O Si O Si Si O O Si O O O Si Si Si O O Si O O O O O O O O O O Si Si O O Si O O O Hf Hf O O O O Hf Hf O O Hf O O O Hf Hf O Hf O O O O O O Hf Hf Hf O Hf Hf O O O O O O O O O Hf Hf Hf O O O O Hf Hf O O O Hf O O Hf O Hf Hf O Hf O O O O Hf O O O O O Zr O O O O Zr Ce Zr O Ce Zr O O O O O O Zr O O Zr O O", "tags": "000111001000100001110011001000101100001100001110000111111100111110111110122111221122221221111121112222111211111111122221222222111121212122122222111111111111111111111111", "positions_angstrom": [[5.39, 8.342, 6.106], [2.246, 3.444, 6.19], [2.34, 6.485, 8.174], [2.691, 9.281, 11.529], [8.746, 4.933, 10.861], [5.99, 9.942, 13.114], [1.194, 2.421, 5.472], [0.856, 8.887, 6.689], [7.863, 3.729, 10.139], [4.861, 2.137, 6.805], [2.404, 6.354, 6.545], [0.125, 1.775, 7.798], [9.84, 9.083, 10.405], [1.341, 10.381, 6.251], [5.27, 7.155, 8.422], [6.27, 3.005, 6.817], [5.158, 4.375, 8.665], [3.37, 1.163, 17.002], [2.626, 1.768, 11.137], [5.983, 7.349, 13.04], [3.773, 2.955, 5.898], [7.704, 4.504, 8.7], [1.985, 10.006, 14.72], [4.458, 7.828, 16.027], [3.962, 6.274, 6.176], [1.108, 8.76, 8.286], [2.462, 8.184, 10.353], [6.443, 4.4, 7.669], [5.823, 9.786, 6.72], [7.312, 9.922, 6.131], [7.697, 10.458, 10.666], [1.628, 7.661, 5.95], [6.389, 5.954, 13.748], [8.359, 1.18, 11.497], [0.986, 2.712, 8.778], [5.941, 8.342, 9.277], [6.418, 5.698, 6.677], [5.719, 9.681, 8.349], [3.249, 0.253, 11.12], [1.242, 9.593, 12.217], [4.353, 1.982, 8.356], [0.433, 1.247, 6.294], [5.031, 0.62, 6.246], [8.786, 10.09, 6.684], [10.156, 9.402, 11.955], [5.417, 8.569, 10.775], [3.703, 8.679, 12.641], [1.553, 7.498, 9.188], [9.752, 8.802, 6.421], [9.444, 0.815, 5.832], [1.853, 4.984, 5.855], [3.042, 2.626, 16.346], [10.366, 5.092, 10.518], [5.315, 8.649, 12.408], [1.575, 1.766, 9.916], [1.82, 2.12, 12.502], [6.215, 0.992, 13.571], [6.37, 2.99, 10.306], [0.121, 3.906, 9.425], [8.699, 10.322, 8.299], [7.564, 8.154, 9.368], [6.08, 4.668, 12.811], [5.4, 5.54, 14.99], [0.398, 6.528, 9.886], [3.802, 2.872, 10.756], [2.088, 3.343, 7.789], [0.635, 4.802, 11.901], [8.466, 9.47, 9.634], [4.895, 3.026, 9.552], [8.768, 2.395, 10.521], [7.339, 1.674, 12.605], [5.295, 6.881, 6.82], [3.599, 0.596, 20.569], [7.774, 0.541, 24.523], [7.446, 9.291, 22.71], [4.676, 5.798, 20.375], [10.067, 2.246, 20.44], [8.709, 7.522, 20.711], [10.215, 0.546, 24.472], [4.917, 9.298, 22.514], [9.592, 8.328, 12.973], [4.67, 3.752, 13.923], [1.084, 4.041, 22.999], [2.523, 4.04, 24.525], [4.964, 7.546, 24.472], [8.92, 5.792, 24.099], [6.08, 4.126, 20.781], [7.774, 4.041, 24.528], [2.197, 2.291, 22.711], [2.092, 4.109, 19.199], [4.548, 9.328, 20.393], [4.432, 3.341, 15.883], [7.304, 4.174, 18.696], [7.971, 3.559, 16.947], [2.524, 0.54, 24.525], [8.8, 3.776, 20.043], [0.808, 2.388, 18.903], [4.849, 1.822, 13.446], [7.446, 2.293, 22.712], [3.668, 5.791, 24.1], [3.669, 9.29, 24.099], [6.334, 4.043, 23.0], [0.776, 5.757, 18.979], [9.863, 5.744, 20.357], [9.869, 9.2, 20.423], [2.196, 9.291, 22.71], [3.516, 4.177, 20.719], [6.043, 7.514, 20.844], [2.01, 2.371, 15.083], [0.738, 4.044, 20.899], [1.159, 0.052, 17.352], [8.482, 5.923, 18.797], [2.134, 7.471, 17.005], [3.508, 7.55, 20.551], [8.547, 2.057, 15.738], [1.083, 0.542, 23.0], [8.92, 2.292, 24.1], [10.215, 4.047, 24.469], [10.169, 2.298, 22.515], [8.424, 9.164, 18.736], [7.775, 7.541, 24.524], [1.084, 7.542, 22.997], [8.919, 9.291, 24.099], [2.524, 7.54, 24.523], [10.168, 9.301, 22.513], [10.167, 5.8, 22.514], [2.21, 0.805, 18.993], [0.842, 0.45, 20.725], [6.085, 0.542, 20.858], [1.976, 7.495, 19.106], [2.196, 5.79, 22.71], [4.813, 2.39, 20.419], [6.333, 7.542, 22.999], [9.419, 8.146, 16.122], [6.333, 0.541, 22.998], [10.014, 2.784, 14.38], [7.446, 5.791, 22.713], [10.215, 7.546, 24.47], [3.072, 9.348, 18.798], [3.669, 2.29, 24.101], [4.919, 2.297, 22.516], [4.964, 4.045, 24.472], [4.965, 0.543, 24.471], [4.917, 5.8, 22.515], [9.821, 0.404, 15.327], [1.044, 4.118, 13.716], [9.667, 0.471, 12.269], [3.368, 2.483, 19.031], [5.905, 9.292, 18.86], [8.8, 0.626, 20.32], [7.264, 7.507, 19.229], [3.086, 9.44, 16.373], [9.538, 7.064, 14.532], [6.9, 1.236, 15.023], [3.64, 5.954, 16.363], [0.853, 0.981, 14.11], [5.963, 5.83, 18.7], [0.35, 8.748, 18.782], [6.278, 2.297, 18.902], [2.965, 4.696, 13.901], [3.32, 5.807, 18.725], [0.447, 5.728, 14.68], [7.19, 0.433, 19.064], [0.769, 7.532, 20.896], [8.488, 0.9, 17.463], [9.84, 9.783, 17.138], [7.9, 6.059, 14.265], [2.338, 3.915, 17.117]]}, "structure_after_r2SCAN": {"cell_angstrom": [10.5, 10.5, 30.0], "elements": "O Si O Si O O O Si Si Si Si O O O O O O O Si O O O O O O O O Si Si O O O Si Si Si Si O O O O O Si O Si Si O O Si O O O Si Si Si O O Si O O O O O O O O O O Si Si O O Si O O O Hf Hf O O O O Hf Hf O O Hf O O O Hf Hf O Hf O O O O O O Hf Hf Hf O Hf Hf O O O O O O O O O Hf Hf Hf O O O O Hf Hf O O O Hf O O Hf O Hf Hf O Hf O O O O Hf O O O O O Zr O O O O Zr Ce Zr O Ce Zr O O O O O O Zr O O Zr O O", "tags": "000111001000100001110011001000101100001100001110000111111100111110111110122111221122221221111121112222111211111111122221222222111121212122122222111111111111111111111111", "positions_angstrom": [[5.39, 8.342, 6.106], [2.246, 3.444, 6.19], [2.34, 6.485, 8.174], [2.731, 9.276, 11.503], [8.743, 4.928, 10.855], [6.027, 9.927, 13.107], [1.194, 2.421, 5.472], [0.856, 8.887, 6.689], [7.87, 3.721, 10.132], [4.861, 2.137, 6.805], [2.404, 6.354, 6.545], [0.125, 1.775, 7.798], [9.848, 9.061, 10.382], [1.341, 10.381, 6.251], [5.27, 7.155, 8.422], [6.27, 3.005, 6.817], [5.158, 4.375, 8.665], [3.456, 1.118, 16.879], [2.654, 1.75, 11.103], [6.03, 7.347, 13.01], [3.773, 2.955, 5.898], [7.704, 4.504, 8.7], [2.048, 9.975, 14.662], [4.5, 7.727, 15.89], [3.962, 6.274, 6.176], [1.108, 8.76, 8.286], [2.485, 8.169, 10.341], [6.443, 4.4, 7.669], [5.823, 9.786, 6.72], [7.312, 9.922, 6.131], [7.708, 10.449, 10.664], [1.628, 7.661, 5.95], [6.446, 5.918, 13.638], [8.388, 1.168, 11.482], [0.986, 2.712, 8.778], [5.941, 8.342, 9.277], [6.418, 5.698, 6.677], [5.719, 9.681, 8.349], [3.293, 0.241, 11.08], [1.276, 9.609, 12.169], [4.353, 1.982, 8.356], [0.433, 1.247, 6.294], [5.031, 0.62, 6.246], [8.786, 10.09, 6.684], [10.192, 9.389, 11.92], [5.426, 8.581, 10.769], [3.728, 8.666, 12.625], [1.553, 7.498, 9.188], [9.752, 8.802, 6.421], [9.444, 0.815, 5.832], [1.853, 4.984, 5.855], [3.112, 2.574, 16.23], [10.361, 5.097, 10.511], [5.343, 8.644, 12.398], [1.598, 1.753, 9.891], [1.85, 2.107, 12.458], [6.256, 0.976, 13.559], [6.385, 2.963, 10.282], [0.121, 3.906, 9.425], [8.699, 10.322, 8.299], [7.564, 8.149, 9.356], [6.092, 4.687, 12.64], [5.479, 5.451, 14.876], [0.394, 6.534, 9.882], [3.82, 2.872, 10.754], [2.088, 3.343, 7.789], [0.626, 4.816, 11.896], [8.468, 9.461, 9.627], [4.91, 3.018, 9.543], [8.783, 2.39, 10.511], [7.402, 1.662, 12.619], [5.295, 6.881, 6.82], [3.713, 0.517, 20.478], [7.885, 0.466, 24.43], [7.557, 9.216, 22.617], [4.796, 5.731, 20.273], [10.179, 2.179, 20.355], [8.828, 7.455, 20.624], [10.326, 0.47, 24.379], [5.028, 9.222, 22.42], [9.663, 8.314, 12.956], [4.693, 3.759, 13.78], [1.194, 3.966, 22.905], [2.634, 3.964, 24.432], [5.075, 7.47, 24.379], [9.03, 5.716, 24.005], [6.197, 4.052, 20.69], [7.885, 3.966, 24.434], [2.307, 2.216, 22.618], [2.21, 4.038, 19.109], [4.67, 9.252, 20.295], [4.475, 3.317, 15.741], [7.419, 4.112, 18.641], [8.088, 3.494, 16.894], [2.635, 0.465, 24.432], [8.919, 3.7, 19.966], [0.92, 2.32, 18.819], [4.899, 1.808, 13.385], [7.557, 2.217, 22.618], [3.779, 5.715, 24.006], [3.78, 9.214, 24.005], [6.444, 3.967, 22.907], [0.899, 5.685, 18.883], [9.992, 5.675, 20.266], [9.98, 9.136, 20.337], [2.307, 9.216, 22.617], [3.636, 4.109, 20.616], [6.158, 7.442, 20.749], [2.044, 2.341, 15.0], [0.861, 3.972, 20.804], [1.252, 0.007, 17.27], [8.614, 5.847, 18.727], [2.201, 7.437, 16.907], [3.623, 7.475, 20.453], [8.613, 1.991, 15.683], [1.193, 0.466, 22.906], [9.031, 2.216, 24.007], [10.326, 3.971, 24.376], [10.28, 2.223, 22.421], [8.547, 9.111, 18.667], [7.885, 7.466, 24.431], [1.194, 7.466, 22.904], [9.03, 9.216, 24.006], [2.634, 7.464, 24.43], [10.278, 9.225, 22.42], [10.278, 5.724, 22.42], [2.304, 0.735, 18.923], [0.958, 0.382, 20.635], [6.197, 0.461, 20.767], [2.088, 7.426, 19.018], [2.307, 5.714, 22.617], [4.923, 2.313, 20.324], [6.444, 7.466, 22.906], [9.458, 8.069, 16.082], [6.444, 0.465, 22.905], [10.052, 2.739, 14.327], [7.557, 5.715, 22.619], [10.326, 7.471, 24.376], [3.195, 9.28, 18.702], [3.78, 2.215, 24.007], [5.029, 2.221, 22.423], [5.075, 3.97, 24.378], [5.075, 0.467, 24.378], [5.028, 5.724, 22.422], [9.875, 0.33, 15.244], [1.059, 4.076, 13.686], [9.704, 0.454, 12.229], [3.482, 2.401, 18.938], [6.025, 9.226, 18.765], [8.914, 0.565, 20.241], [7.398, 7.432, 19.142], [3.183, 9.39, 16.306], [9.597, 7.007, 14.482], [6.923, 1.188, 15.023], [3.644, 5.884, 16.228], [0.902, 0.924, 14.045], [6.098, 5.76, 18.626], [0.472, 8.692, 18.699], [6.39, 2.227, 18.822], [2.987, 4.702, 13.837], [3.442, 5.741, 18.602], [0.511, 5.679, 14.686], [7.303, 0.365, 18.983], [0.887, 7.455, 20.796], [8.616, 0.846, 17.399], [9.937, 9.717, 17.063], [7.969, 5.997, 14.134], [2.413, 3.842, 17.029]]}, "run_times": ["melt and quench of 2 cells with the learned potential PET-MAD, 64 runs (168 atoms): 2,177 to 7,781 s each on 4 vCPUs (AMD EPYC, Intel Xeon).", "r²SCAN relaxation, 128 runs (168 atoms): 385 to 3,536 s each on 16 vCPUs (AMD EPYC, Intel Xeon).", "HSE06 single point, 4 runs (168 atoms): 550 to 2,776 s each on 16 vCPUs (AMD EPYC, Intel Xeon)."]}